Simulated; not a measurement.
{"formula": "BiCd2O2(PO4)", "space_group": "Cmc2_1", "property": "effective masses", "method": {"name": "r²SCAN without spin–orbit coupling or phonons, as the bare bands' conductivity masses, averaged over each edge's carriers at 300 K", "program": "The DFT code and BoltzTraP2 26.3.1", "known_error": "Without spin–orbit coupling, masses in compounds of Tl, Pb, Bi, Po or At can be far off, and in our tests on two lead chalcogenides were about four times the measured ones or more."}, "notes": ["A carrier's mass is the harmonic mean over directions.", "The distance to the next band is the least at one k-point, among the states within 0.1 eV of the edge.", "Spin–orbit coupling on its heavy atoms can change the masses markedly.", "Values are capped at 50 mₑ. A heavier mass is only rough, and the interpolation's noise can make it far too light.", "Coordinates of k are in the reciprocal axes of the conventional cell.", "The remaining notes are on the crystal's structure and ground state.", "With spin–orbit coupling a gap in r²SCAN is usually too narrow, so it needn't be nearer the real one than the gap without."], "structure": {"cell": {"a": 8.534, "b": 11.828, "c": 5.384}, "sites": [["Bi", "4a", 0, 0.0962, 0], ["Cd", "8b", 0.1942, 0.3939, 0.0035], ["P", "4a", 0, 0.3177, 0.5422], ["O", "4a", 0, 0.3261, 0.2536], ["O", "4a", 0, 0.4354, 0.6706], ["O", "8b", 0.1495, 0.2565, 0.6322], ["O", "8b", 0.1557, 0.0016, 0.2587]], "relaxed_in": "r²SCAN", "starting_structure": "a guess, made by putting other elements into another crystal's structure, and relaxing or resizing it with learned potentials"}, "values": {"electron_mass_mₑ": 1.0, "electron_masses_by_direction_mₑ": {"along c": 0.47, "along a": 1.2, "along b": 16}, "electron_density_of_states_mass_mₑ": 2.2, "effective_density_of_conduction_states_at_300_K_per_cm3": 8.2e+19, "conduction_bottom_at": "near k = (0.5, 0, 0)", "distance_to_the_next_conduction_band_eV": 0.93, "hole_mass_mₑ": 2.2, "hole_masses_by_direction_mₑ": {"along c": 0.74, "along b": 27, "along a": "over 50"}, "hole_density_of_states_mass_mₑ": 7.9, "effective_density_of_valence_states_at_300_K_per_cm3": 5.6e+20, "valence_top_at": "zone-boundary point k = (0.5, 0.5, 0)", "distance_to_the_next_valence_band_eV": 0.03}, "ground_state": {"method": "r²SCAN", "program": "dft", "energy_above_hull_meV_per_atom": 0, "magnetic_order": "none"}, "notes_on_the_results": {"notes": ["Holes, whose edge lies at the zone-boundary point k = (0.5, 0.5, 0): 0.74 mₑ along c, 27.3 along b and 200 along a, with a harmonic mean of 2.16. Their density-of-states mass, with all bands and valleys, is 7.94 mₑ. At the edge's own wavevector, the next band lies 0.08 eV lower. Among the states within 0.1 eV of the edge, that vertical distance falls to about 0.03 eV.", "The remaining notes are on the crystal's structure and ground state.", "Without spin–orbit coupling, a wide gap in r²SCAN of an oxide of Bi is typically within about 10% of the measured edge of absorption."]}, "run_times": {"this_property": ["r²SCAN single point with band energies, 5 runs (20 atoms, 48 k-points): from 14 s (bands at 42 k-points) to 48 s (bands at 320 k-points) on 16 vCPUs, summing to 2.8 min.", "BoltzTraP2, band interpolation and Boltzmann transport (20 atoms, 6 bands, 422 irreducible k-points): 6 s on 4 vCPUs (AMD EPYC).", "Together these used 45 vCPU-minutes."]}}